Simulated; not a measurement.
{"formula": "SrSnO3", "space_group": "R-3c", "property": "Mössbauer parameters", "of": {"nucleus": "119Sn"}, "method": {"name": "r²SCAN", "program": "dft", "known_error": "In our tests its isomer shifts missed 27 measured ones by 0.12 mm/s on average, and its splittings were typically a quarter off, and too large for tin(II)."}, "notes": ["The parameters are for atoms at rest. Velocities are for the γ ray of 23.87 keV. The splitting has the sign of eQVzz, for the excited level's tabulated quadrupole moment Q of −132 mb (Stone, IAEA, INDC(NDS)-0833, 2021).", "The isomer shift is against CaSnO₃ or SnO₂, from the density at the nucleus by a straight line that is fitted to the measured shifts of 27 sites. How well it ranks similar crystals hasn't been tested.", "Spin–orbit coupling is left out, which can move the gradients at and beside Sn. In our tests it moved some heavy elements' by next to nothing, and Bi's in Bi₂Se₃ by over half.", "The remaining notes are on the crystal's structure and ground state.", "The gap in r²SCAN is typically 20 to 30% too narrow, by our tests."], "values": {"sites": {"Sn": {"isomer_shift_mm_per_s": 0.02, "quadrupole_splitting_mm_per_s": -0.1, "Vzz_1e21_V_per_m2": 1.2, "asymmetry": 0, "Vzz_axis": "along c"}}}, "structure": {"cell": {"a": 5.75, "c": 13.9}, "sites": [["Sr", "6a", 0, 0, 0.25], ["Sn", "6b", 0, 0, 0], ["O", "18e", 0.4389, 0, 0.25]], "relaxed_in": "r²SCAN", "starting_structure": "a calculated one from the Open Quantum Materials Database"}, "ground_state": {"method": "r²SCAN", "program": "dft", "energy_above_hull_meV_per_atom": 0, "magnetic_order": "none"}, "notes_on_the_results": {"notes": ["By Löwdin's projections, Sn's valence shell holds 0.74 s and 1.50 p electrons, of which the p orbital along the axis of Vzz holds 0.50 electrons, and the two across it 0.50 each on average. These counts move charge from anions to cations, so they compare only between sites with like neighbours, and to about 0.03 electron. In our tests an imbalance of under 0.2 electron followed the gradient poorly. In a few test crystals an s electron was worth about +3.6 mm/s of shift, and a p electron −0.4."]}, "run_times": {"this_property": ["r²SCAN single point with electric field gradients (10 atoms, 7×7×7 k-mesh): 8 s on 4 vCPUs (AMD EPYC).", "r²SCAN single point (10 atoms, 7×7×7 k-mesh): 10 s on 4 vCPUs (AMD EPYC).", "Together these used 72 vCPU-seconds."]}}